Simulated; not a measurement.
{"molecule": "CrOBr3", "what": "The cross section and rate for the ionisation of tribromooxochromium by electrons, with its polarisability, in the gas", "formula": "Br3CrO", "about": "Each species is calculated as one molecule in vacuum, in its lowest form found. Molecules are chosen to fill series, and some have never been made.", "series": ["The ions of MOBr3, in the gas", "The ions of Cr(O)X3, in the gas", "The ions of CrOBrₙ, in the gas"], "method": {"structure": "The lowest form found of the neutral, a doublet, from starts that the learned potential OrbMol-v2 proposed. It was relaxed in ωB97X-D3(BJ), in PySCF.", "cross_section": "The binary-encounter-Bethe (BEB) model of Kim and Rudd (Phys. Rev. A 50, 3954), a formula with no fitted constant, on the binding and kinetic energies of Hartree–Fock orbitals from PySCF 2.15.1. Those are in def2-TZVP. The level with the largest share (50%) of the orbital that ωB97X-D3(BJ)'s ion lacks is moved to ωB97M-V's vertical ionisation energy, as is any that lies above that, and the others keep Hartree–Fock's energies, which are often too deep. The rates depend strongly on those levels, so they're rougher than the peak. It's the total over all the ions that a collision gives, but leaves out excitation followed by autoionisation. Orbitals of like energies are listed together. Atoms beyond Ne have that basis uncontracted, and SBKJC core potentials, after Huo and Kim (Chem. Phys. Lett. 319, 576). Ionisation from those cores is left out.", "on_G₀W₀'s_levels": "The same sum, on ωB97X-D3(BJ)'s orbitals in that basis, with their binding energies from PySCF's G₀W₀ (density-fitted, by analytic continuation), and with no level moved. Each estimates a band of the photoelectron spectrum, without spin–orbit coupling, though beyond about 20 eV a real band often breaks up into satellites. Levels that DFT puts deeper than 40 eV only keep DFT's energies, and are marked so. A level's make-up is Löwdin's, in the free atoms' orbitals. Each spin has levels of its own, which only roughly stand for the ion's multiplets.", "dipole_and_polarisability": "ωB97M-V without its VV10 term, in PySCF, with all electrons in x2c-TZVPPall and diffuse functions. The polarisability is the electronic part alone, from the dipole in small static fields."}, "checks_against_measurements": ["On 1 measured peak cross section of a transition metal's compound, BEB on Hartree–Fock's levels is off by 0.30 Å² (2.0%), but that is too few to judge. BEB on G₀W₀'s levels is off by 9.7%.", "The rates, and the cross sections away from the peak, aren't checked.", "On 23 measured first photoelectron bands of transition metals' compounds (mostly closed shells), G₀W₀ is off by a mean of 0.25 eV (2.6%) and at most 0.7 eV, which passes the limit of 5% that was set beforehand. Their deeper levels aren't checked.", "On 16 measured polarisabilities (of hydrides, halides, three metallocenes and OsO4), ωB97M-V is off by a mean of 0.31 Å³ (3.6%), which passes the limit of 6% that was set beforehand, as do its trends. It had no case like this one, so this counts as unchecked."], "doubts": ["Some of these results are doubtful; see the notes after them."], "vertical_ionisation_energy_eV": {"ωB97M-V": 10.14, "PBE0-D3(BJ)": 9.81, "r²SCAN-D4": 9.25, "B2GP-PLYP-D3(BJ)": 6.82, "CCSD(T)": 9.27}, "Hartree–Fock_orbitals_[binding_eV,kinetic_eV,electrons]": [[11.1, 20.1, 1], [11.7, 20.3, 4], [11.8, 26.2, 1], [12.1, 35.4, 1, "moved to the ionisation energy"], [12.5, 21.4, 2], [13.0, 19.1, 1], [13.0, 21.8, 2], [13.4, 27.1, 1], [13.9, 24.4, 3], [15.3, 25.4, 1], [15.8, 95.2, 1], [15.9, 77.8, 1], [16.9, 63.7, 1], [17.1, 72.2, 1], [17.8, 81.2, 1], [18.0, 94.6, 1], [18.5, 67.4, 1], [19.8, 143.5, 1], [28.1, 16.0, 2], [28.6, 14.4, 3], [29.6, 14.5, 1], [35.5, 87.4, 1], [37.0, 88.7, 1], [63.9, 84.5, 2], [67.7, 83.1, 2], [69.8, 85.5, 2], [100.8, 46.2, 1], [104.1, 46.5, 1], [562.8, 794.6, 2]], "BEB_cross_section_Å²": {"12 eV": 0.253, "15 eV": 2.13, "20 eV": 5.74, "30 eV": 10.4, "50 eV": 14.0, "70 eV": 14.7, "100 eV": 14.2, "200 eV": 11.2, "500 eV": 6.63, "1000 eV": 4.03}, "its_peak": {"eV": 72, "Å²": 14.7}, "BEB_rate_coefficient_for_Maxwellian_electrons_m³_per_s": {"kT = 2 eV": {"value": 2.9e-16, "with_the_methods'_highest_and_lowest_ionisation_energies": [2.9e-16, 7.2e-16]}, "kT = 3 eV": {"value": 2.7e-15, "with_the_methods'_highest_and_lowest_ionisation_energies": [2.7e-15, 4.4e-15]}, "kT = 5 eV": {"value": 1.9e-14, "with_the_methods'_highest_and_lowest_ionisation_energies": [1.9e-14, 2.5e-14]}, "kT = 10 eV": {"value": 1e-13, "with_the_methods'_highest_and_lowest_ionisation_energies": [1e-13, 1.2e-13]}}, "on_G₀W₀'s_levels": {"G₀W₀_levels_[binding_eV,kinetic_eV,electrons,make-up]": [[10.2, 56.6, 1, "81% Br 4p"], [10.5, 20.0, 1, "99% Br 4p"], [10.6, 26.1, 1, "97% Br 4p"], [10.8, 22.2, 2, "94% Br 4p"], [11.1, 22.4, 2, "94% Br 4p"], [12.0, 22.0, 3, "88% Br 4p"], [12.1, 24.1, 2, "84% Br 4p"], [12.5, 28.7, 1, "81% Br 4p"], [12.6, 36.3, 1, "77% Br 4p"], [12.6, 43.1, 1, "72% Br 4p, 23% Cr 3d"], [12.8, 47.9, 1, "66% Br 4p, 27% Cr 3d"], [13.3, 24.2, 1, "83% Br 4p"], [13.4, 29.8, 1, "78% Br 4p"], [13.4, 109.6, 1, "74% Cr 3d, 20% Br 4p"], [14.9, 74.6, 3, "62% O 2p, 33% Cr 3d"], [15.1, 87.4, 2, "56% O 2p, 36% Cr 3d"], [15.3, 96.1, 1, "55% O 2p, 33% Cr 3d"], [24.3, 15.5, 4, "94% Br 4s"], [24.6, 14.4, 2, "86% Br 4s"], [29.8, 89.7, 2, "84% O 2s"], [56.5, 83.9, 2, "99% Cr 3p", "DFT's"], [58.5, 83.6, 4, "98% Cr 3p", "DFT's"], [87.9, 45.8, 2, "97% Cr 3s", "DFT's"], [526.1, 793.8, 2, "100% O 1s", "DFT's"]], "BEB_cross_section_Å²": {"12 eV": 0.563, "15 eV": 3.1, "20 eV": 7.27, "30 eV": 12.4, "50 eV": 16.3, "70 eV": 16.9, "100 eV": 16.3, "200 eV": 12.8, "500 eV": 7.53, "1000 eV": 4.57}, "its_peak": {"eV": 70, "Å²": 16.9}, "BEB_rate_coefficient_for_Maxwellian_electrons_m³_per_s": {"kT = 2 eV": 4.3e-16, "kT = 3 eV": 3.8e-15, "kT = 5 eV": 2.5e-14, "kT = 10 eV": 1.3e-13}, "agreement": "Its first level, at 10.20 eV, is within 1% of ωB97M-V's vertical ionisation energy without its spin–orbit shift. Its peak is 15% above that on Hartree–Fock's levels, and its rate at kT = 3 eV is 39% above theirs."}, "in_ωB97M-V": {"dipole_moment_D": 0.63, "mean_polarisability_Å³": 16.1}, "atoms_in_ωB97X-D3(BJ)_Å": "Cr 0.000 0.000 0.000; O -0.217 1.285 -0.763; Br -1.178 0.247 1.918; Br 2.116 -0.296 0.688; Br -0.953 -1.782 -0.980", "notes_on_the_results": {"doubts": ["ωB97M-V is 0.86 eV from CCSD(T) for the vertical ionisation energy, so the main value is unsure.", "CCSD(T) is unsure, since its triples move it by 1.10 eV for the vertical ionisation energy.", "The double hybrid lies 2.42 eV outside the other functionals' range for the vertical ionisation energy. Either side may be wrong, as where one determinant describes a species badly.", "In the reference determinant of B2GP-PLYP-D3(BJ), CrOBr3 is a mixture of spins (⟨S²⟩ is 1.39, against 0.75 for a pure doublet), which makes B2GP-PLYP-D3(BJ) less sure."]}, "run_times": ["ωB97X-D3(BJ) relaxations of a neutral species, with its vibrations, and its single points in four functionals and with spin–orbit coupling, and its ions at that structure, its Hartree–Fock orbitals and its dipole in small fields, in PySCF (5 atoms): 2,232 s on 8 vCPUs (AMD EPYC).", "ωB97X-D3(BJ) single points of a neutral and its cation, with the neutral's Hartree–Fock orbitals and G0W0 levels, in PySCF (5 atoms): 419 s on 4 vCPUs (AMD EPYC)."]}